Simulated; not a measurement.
{"formula": "Na3Tl3AgCl8", "space_group": "C2/m", "property": "magnetic ground state among collinear orders", "method": {"name": "r²SCAN+rVV10", "program": "dft", "known_error": "On insulators without a U in our tests, it told rightly whether a magnet has a net moment or is an antiferromagnet in 124 of 135, missed measured ordered moments by 0.4 μB on average, and gave an order to 9 of 22 that really have none. Its competing phases and elements may have used any of our builds. Put on one zero, their energies agreed within 0.13 meV per atom in nine of ten, but about one magnetic run in fifty ended in another state."}, "notes": ["The moments are spins alone, and a site's is that within a sphere whose radius is about 0.4 of its atom's shortest bond.", "A label such as Cl2 counts that element's sites, in the structure's order.", "The values with spin–orbit coupling rest on a further run, with no atom moved and the spins started along c. All the others leave it out.", "Without a U, the gap in r²SCAN+rVV10 of a compound with moments on an open d shell can be several times too narrow."], "caution": "Some of these results are doubtful; see the notes after them.", "structure": {"cell": {"a": 13.766, "b": 8.075, "c": 8.687, "beta": 121.9}, "sites": [["Na", "2a", 0, 0, 0], ["Na", "4e", 0.25, 0.25, 0], ["Tl", "2d", 0, 0.5, 0.5], ["Tl", "4f", 0.25, 0.25, 0.5], ["Ag", "2b", 0, 0.5, 0], ["Cl", "4i", 0.2361, 0, 0.2082], ["Cl", "4i", 0.29, 0, 0.8139], ["Cl", "8j", 0.0134, 0.2555, 0.7943]], "relaxed_in": "r²SCAN+rVV10", "starting_structure": "a calculated one from the Alexandria database"}, "values": {"magnetic_order": "antiferromagnetic", "kind_of_order_is_decided_in_this_method": true, "net_moment_μB_per_formula_unit": 0.0, "site_moments_μB": {"Ag": [0.39, -0.39], "Cl2": [0.13, -0.13], "Cl3": [0.05, -0.05]}, "with_spin_orbit": {"sizes_of_spin_moments_μB": {"Ag": 0.39}}, "without_it_on_the_same_k_points": {"sizes_of_spin_moments_μB": {"Ag": 0.39}}, "list_of_orders": [{"order": "the ground state's order (spins opposed in all of the Ag–Ag pairs at 7.98 Å and none at 8.69 Å)", "energy_meV_per_magnetic_atom": -4.6}, {"order": "spins opposed in half of the Ag–Ag pairs at 7.98 Å and all at 8.69 Å", "energy_meV_per_magnetic_atom": -4.1}, {"order": "spins opposed in half of the Ag–Ag pairs at 7.98 Å and none at 8.69 Å", "energy_meV_per_magnetic_atom": -3.9}, {"order": "spins opposed in all of the Ag–Ag pairs at 7.98 Å and all at 8.69 Å", "energy_meV_per_magnetic_atom": -3.8}, {"order": "parallel spins", "energy_meV_per_magnetic_atom": 0}]}, "ground_state": {"method": "r²SCAN+rVV10", "program": "dft", "energy_above_hull_meV_per_atom": 82}, "notes_on_the_results": {"notes": ["By their coarse meshes of k-points, the list's energies can be several meV off.", "Spins are opposed in all of the Ag–Ag pairs at 7.98 Å and in none at 8.08 Å. The spins form alternating (100) layers, 5.8 Å apart. With its spins parallel, the net moment is 1.00 μB per formula unit, which counts the spin outside the spheres too.", "This is the lowest state found from seven collinear starts. The list's distances and energies, per Ag, are from rougher runs with fewer k-points, on the structure relaxed from parallel spins. With the full k-points, and relaxed only where that promised a gain, this state lies 4.5 meV per Ag below parallel spins. Relaxing this order promised next to no gain, so its structure is the one to which the parallel start relaxed. The list leaves out further states, from −1.0 up.", "The ground state's band edges weren't searched for again with spin–orbit coupling, so its gap with that may be too wide."]}}